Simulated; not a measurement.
{"formula": "Ni15Al4As", "space_group": "P4/mmm", "property": "relaxed structure and formation energy", "method": {"name": "r²SCAN", "program": "dft", "known_error": "On magnetic metals in our tests, it missed measured formation enthalpies by 0.08 eV per atom and volumes by 2% on average. Its competing phases and elements may have used any of our builds. Put on one zero, their energies agreed within 0.13 meV per atom in nine of ten, but about one magnetic run in fifty ended in another state."}, "notes": ["A learned potential took the relaxation's first steps, and DFT finished it. No distortion of lower symmetry was looked for, except any that an order of spins or orbitals brings, so the crystal may be unstable against one.", "The hull is built from a list of measured and predicted phases of these elements, in the same method. Most of those were relaxed by a learned potential and then loosely by DFT, which in a few left the potential's cell as it was.", "In our tests the cohesive energies of 22 transition metals missed by 0.4 eV per atom on average, and a compound carries its elements' errors in proportion.", "The states at the Fermi level are averaged over about 0.1 eV.", "A label such as Ni1 counts that element's sites, in the structure's order.", "The formation energy is relative to ferromagnetic fcc Ni, fcc Al and black As (not its usual form).", "Our list of phases has no other structure of this formula, so none was compared."], "caution": "Some of these results are doubtful; see the notes after them.", "structure": {"cell": {"a": 3.523, "c": 17.714}, "sites": [["Ni", "1a", 0, 0, 0], ["Ni", "2e", 0, 0.5, 0.5], ["Ni", "2g", 0, 0, 0.2001], ["Ni", "2g", 0, 0, 0.4002], ["Ni", "4i", 0, 0.5, 0.1008], ["Ni", "4i", 0, 0.5, 0.3008], ["Al", "2h", 0.5, 0.5, 0.2023], ["Al", "2h", 0.5, 0.5, 0.4005], ["As", "1c", 0.5, 0.5, 0]], "relaxed_in": "r²SCAN", "before_relaxation": {"source": "a calculated one from the Alexandria database", "space_group": "P4/mmm", "cell": {"a": 3.559, "c": 17.839}, "sites": [["Ni", "1a", 0, 0, 0], ["Ni", "2e", 0, 0.5, 0.5], ["Ni", "2g", 0, 0, 0.2002], ["Ni", "2g", 0, 0, 0.4007], ["Ni", "4i", 0, 0.5, 0.1009], ["Ni", "4i", 0, 0.5, 0.3012], ["Al", "2h", 0.5, 0.5, 0.2027], ["Al", "2h", 0.5, 0.5, 0.4005], ["As", "1c", 0.5, 0.5, 0]]}}, "values": {"formation_energy_eV_per_atom": -0.373, "energy_above_hull_meV_per_atom": 11, "cohesive_energy_eV_per_atom": 4.72, "band_gap_eV": 0.0, "states_at_fermi_level_per_eV_per_atom": 0.51, "unenhanced_sommerfeld_coefficient_mJ_per_K2_per_mol_of_atoms": 1.2, "density_g_per_cm3": 8.03, "volume_Å3_per_atom": 11.0, "magnetic_order": "antiferromagnetic", "kind_of_order_is_decided_in_this_method": false, "net_moment_μB_per_formula_unit": 0.0, "dimensions_of_bonding": 3, "is_polar": false, "nearest_neighbours_Å": {"Ni–Al": 2.48, "Ni–As": 2.49, "Ni–Ni": 2.49}, "neighbours": {"Ni1": "4 As at 2.49 Å and 8 Ni at 2.51 Å", "Ni2, Ni3, Ni4 and Ni6": "8 Ni at 2.49 to 2.51 Å and 4 Al at 2.48 to 2.49 Å [cuboctahedron]", "Ni5": "8 Ni (6 at 2.49 and 2 at 2.51 Å), 2 As at 2.51 Å and 2 Al at 2.52 Å", "Al1 and Al2": "12 Ni at 2.48 to 2.52 Å [cuboctahedron]", "As": "12 Ni (4 at 2.49 and 8 at 2.51 Å) [AsNi₁₂ cuboctahedron]"}, "shortest_distances_of_other_pairs_Å": {"Al–Al": 3.51}, "lowest_mixture_of_other_formulas": [{"formula": "Ni3Al", "space_group": "Pm-3m", "share_of_atoms": 0.6, "formation_energy_eV_per_atom": -0.424, "structure_is_from": "the Materials Project"}, {"formula": "Ni5AlAs", "space_group": "P4/mmm", "share_of_atoms": 0.35, "formation_energy_eV_per_atom": -0.369, "structure_is_by_analogy": true}, {"formula": "Ni", "share_of_atoms": 0.05}], "energy_above_that_mixture_meV_per_atom": 11}, "notes_on_the_results": {"notes": ["Through its 4 As, Ni1 shares edges with 12 Ni, and corners with 20 Ni (Ni–As–Ni 120 to 180°). Through its 2 As, Ni5 shares edges with 3 Ni, and corners with 16 Ni (Ni–As–Ni 60 to 180°). That count leaves out Al.", "The relaxed crystal is itself among the listed phases, one from Alexandria.", "The magnetic order is undecided, since the lowest states are too close to rank with confidence. DFT often gives a metal weak moments that the real one lacks, so this one's may not be real."]}, "run_times": {"relaxation_and_ground_state": ["The learned potential PET-OMat, first guess at the structure, which DFT may not use (20 atoms): 8 s on 4 vCPUs (Intel Xeon).", "r²SCAN single point, 2 runs (20 atoms): 13 s (50 k-points, spin-polarised) and 13 s (256 k-points, light settings) on 4 vCPUs (AMD EPYC).", "r²SCAN single point, 68 runs (spin-polarised): from 13 s to 2.1 min (both of those: 20 atoms, 256 k-points, light settings) on 16 vCPUs, summing to 57 min.", "r²SCAN relaxation (20 atoms, 256 k-points, spin-polarised, 7 steps): 35 s on 16 vCPUs (Intel Xeon).", "r²SCAN single point, 2 runs (20 atoms, 256 k-points, spin-polarised, light settings): 3.6 to 4.6 min each on 32 vCPUs (Intel Xeon).", "r²SCAN single point, 2 runs (40 atoms, 128 k-points, spin-polarised, light settings): 12 to 13 min each on 16 vCPUs (Intel Xeon).", "r²SCAN single point, with its SCF unconverged (20 atoms, 256 k-points, spin-polarised, light settings): 3.8 min on 16 vCPUs (AMD EPYC).", "r²SCAN single point with band energies (40 atoms, 484 k-points, bands at 92 k-points, spin-polarised): 2.8 min on 16 vCPUs (Intel Xeon).", "Together these used 28 vCPU-hours."]}}